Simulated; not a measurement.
{"formula": "HfO2", "space_group": "P4_2/nmc", "property": "infrared spectrum", "method": {"name": "r²SCAN, from the harmonic vibrations at Γ and the Born charges", "program": "dft", "known_error": "In our tests of r²SCAN on 200 measured infrared and Raman lines of 41 crystals, half of the frequencies were within 1.6% and nine in ten within 7%, soft ones worst, but no intensity was compared with a measurement."}, "notes": ["The lines are at their harmonic, transverse frequencies. Stability away from Γ wasn't calculated. Intensities are areas, averaged over directions and for a mole of the formula as it's written. A relative one has the largest as 100, and is null where symmetry forbids the line. Brackets give the direction of the field that is absorbed. Only the main shares of the kinetic energy are given. A line with no motion named may still stretch bonds.", "The values leave out spin–orbit coupling.", "The remaining notes are on the crystal's structure and ground state.", "The gap in r²SCAN is typically 20 to 30% too narrow, by our tests."], "caution": "Some of these results are doubtful; see the notes after them.", "values": {"infrared_active_lines": 3, "strongest_line_cm-1": 465, "its_intensity_km_per_mol": 1537, "total_intensity_km_per_mol": 3122, "highest_polar_longitudinal_frequency_cm-1": 724, "lines": [{"frequency_cm-1": 59, "symmetry": "Eu (⊥ c)", "relative_intensity": 50, "raman_active": false, "kinetic_energy": "O 92%"}, {"frequency_cm-1": 102, "symmetry": "Eg", "relative_intensity": null, "raman_active": true, "kinetic_energy": "Hf 98%"}, {"frequency_cm-1": 222, "symmetry": "B1g", "relative_intensity": null, "raman_active": true, "kinetic_energy": "Hf 96%"}, {"frequency_cm-1": 314, "symmetry": "A1g", "relative_intensity": null, "raman_active": true, "kinetic_energy": "O 100%"}, {"frequency_cm-1": 319, "symmetry": "A2u (∥ c)", "relative_intensity": 54, "raman_active": false, "kinetic_energy": "O 85%, Hf 15%", "motion": "stretches Hf–O"}, {"frequency_cm-1": 447, "symmetry": "Eg", "relative_intensity": null, "raman_active": true, "kinetic_energy": "O 99%"}, {"frequency_cm-1": 465, "symmetry": "Eu (⊥ c)", "relative_intensity": 100, "raman_active": false, "kinetic_energy": "O 93%", "motion": "stretches Hf–O"}, {"frequency_cm-1": 604, "symmetry": "B1g", "relative_intensity": null, "raman_active": true, "kinetic_energy": "O 96%"}, {"frequency_cm-1": 662, "symmetry": "B2u", "relative_intensity": null, "raman_active": false, "kinetic_energy": "O 100%"}, {"frequency_cm-1": 676, "symmetry": "Eg", "relative_intensity": null, "raman_active": true, "kinetic_energy": "O 99%", "motion": "stretches Hf–O"}]}, "structure": {"origin_choice": 2, "cell": {"a": 3.577, "c": 5.202}, "sites": [["Hf", "2a", 0.75, 0.25, 0.75], ["O", "4d", 0.25, 0.25, 0.0539]], "relaxed_in": "r²SCAN", "starting_structure": "a calculated one from the Materials Project"}, "ground_state": {"method": "r²SCAN", "program": "dft", "energy_above_hull_meV_per_atom": 48, "magnetic_order": "none"}, "notes_on_the_results": {"notes": ["By symmetry, the optical modes are A1g + 2B1g + 3Eg, seen in Raman spectra alone; A2u + 2Eu, seen in infrared spectra alone; and B2u, seen in neither.", "The Born charges, as means over directions and each element's atoms, are 5.27 for Hf and −2.63 for O.", "The polar mode at 59 cm⁻¹ is so soft that a small error in the forces would move it far.", "The remaining notes are on the crystal's structure and ground state.", "The crystal lies 48 meV per atom above another structure of this formula, a measured one (COD 1528988) in space group P2_1/c."]}, "run_times": {"this_property": ["r²SCAN DFPT Γ-point phonons, permittivity and Born charges with their ground state (6 atoms, 150 k-points, 600-point k-mesh for the field's response in a reduced basis): 3.4 min on 4 vCPUs (Intel Xeon)."]}}